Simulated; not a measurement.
{"formula": "FeRu2Rh9", "space_group": "P4/mmm", "property": "Bader charges", "method": {"name": "r²SCAN, with Bader's analysis of the density", "program": "our DFT code", "known_error": "In our tests on over 100 crystals, our DFT code's and VASP's mean charges of an element differed by 0.01 e in the median, and by about 0.3 e at most, in perchlorates, where our DFT code's match a calculation with all the electrons."}, "notes": ["Sites are numbered by element in the order of the structure's list, and are given only where an element's atoms differ by 0.05 e or more.", "A Bader charge is not an oxidation state: in a salt it's usually smaller, and in an alloy it also counts how the atoms share the space.", "Our own script averages the atoms' charges, and gives any maximum of the density on a bond between two like atoms of a non-metal or metalloid to those atoms.", "Electrons between the atoms, as in an electride, count as an atom's unless the density has a maximum there.", "The remaining notes are on the crystal's structure and ground state.", "r²SCAN puts the magnetic metals Cr, Fe and Co too low in energy beside many of their compounds, so one that has been made can seem unstable, most of all where that element is among its competing phases.", "r²SCAN can give a metal moments that are too large, or that the real one lacks, and can choose the wrong order."], "structure": {"cell": {"a": 3.784, "c": 11.403}, "sites": [["Fe", "1a", 0, 0, 0], ["Ru", "2g", 0, 0, 0.3303], ["Rh", "1c", 0.5, 0.5, 0], ["Rh", "2e", 0, 0.5, 0.5], ["Rh", "2h", 0.5, 0.5, 0.3346], ["Rh", "4i", 0, 0.5, 0.1675]], "relaxed_in": "r²SCAN", "starting_structure": "a calculated one from the Alexandria database"}, "values": {"mean_charges_e": {"Fe": 0.76, "Ru": 0.22, "Rh": -0.13}, "charges_of_unlike_sites_e": {"Rh1": -0.26, "Rh2": -0.07, "Rh3": -0.07, "Rh4": -0.17}, "mean_basin_volumes_Å3": {"Fe": 10.1, "Ru": 13.4, "Rh": 14.0}}, "ground_state": {"method": "r²SCAN", "program": "our DFT code", "energy_above_hull_meV_per_atom": 33, "magnetic_order": "antiferromagnetic"}, "run_times": {"this_property": ["Our DFT code, r²SCAN single point with Bader charges (24 atoms, 270 k-points, spin-polarised): 2.4 min on 16 vCPUs (Intel Xeon)."]}}